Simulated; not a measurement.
{"formula": "VCr3Al", "space_group": "Cm", "property": "magnetic ground state among collinear orders", "method": {"name": "r²SCAN", "program": "dft", "known_error": "On metals of V to Ni other than oxides and halides in our tests, it told rightly whether a magnet has a net moment or is an antiferromagnet in 82 of 96, made strong magnets' net moments 14% too large on average, and gave moments to 13 of 22 that have no magnetic order. Its competing phases and elements may have used any of our builds. Put on one zero, their energies agreed within 0.13 meV per atom in nine of ten, but about one magnetic run in fifty ended in another state."}, "notes": ["The moments are spins alone, and a site's is that within a sphere whose radius is about 0.4 of its atom's shortest bond.", "A label such as Cr1 counts that element's sites, in the structure's order.", "r²SCAN puts the magnetic metals Cr, Fe and Co too low in energy beside many of their compounds, so one that has been made can seem unstable, most of all where that element is among its competing phases.", "Plain r²SCAN's moments in the antiferromagnetic metals that we tested were about right where the measured ones are large, but 1 to 2 μB too high where those are about 2 μB or less. Plain r²SCAN also gives moments, small or large, to many metals that have no magnetic order."], "caution": "Some of these results are doubtful; see the notes after them.", "values": {"magnetic_order": "antiferromagnetic", "kind_of_order_is_decided_in_this_method": true, "net_moment_μB_per_formula_unit": 0.0, "site_moments_μB": {"V": [1.51, -1.51], "Cr1": [2.43, -2.43], "Cr2": [2.36, -2.36], "Cr3": [2.28, -2.28], "Al": [0.05, -0.05]}, "list_of_orders": [{"order": "the ground state's order (spins opposed in all of the Cr3–V pairs at 2.53 Å, all of the Cr2–V pairs at 2.54 Å and all of the Cr2–Cr3 pairs at 2.58 Å)", "energy_meV_per_magnetic_atom": -253}, {"order": "spins opposed in all of the Cr3–V pairs at 2.53 Å, all of the Cr2–V pairs at 2.54 Å and none of the Cr2–Cr3 pairs at 2.58 Å (0.8 μB on V and 1.5 to 1.9 μB on Cr)", "energy_meV_per_magnetic_atom": -28}, {"order": "spins opposed in none of the Cr3–V pairs at 2.53 Å, all of the Cr2–V pairs at 2.54 Å and all of the Cr2–Cr3 pairs at 2.58 Å (0.3 μB on V and 1.3 to 1.7 μB on Cr)", "energy_meV_per_magnetic_atom": 0}]}, "structure": {"cell": {"a": 9.493, "b": 2.999, "c": 6.646, "beta": 134.78}, "sites": [["V", "2a", 0, 0, 0], ["Cr", "2a", 0.195, 0, 0.7763], ["Cr", "2a", 0.4158, 0, 0.6196], ["Cr", "2a", 0.6152, 0, 0.3987], ["Al", "2a", 0.8106, 0, 0.2006]], "relaxed_in": "r²SCAN", "starting_structure": "a calculated one from the Alexandria database"}, "ground_state": {"method": "r²SCAN", "program": "dft", "energy_above_hull_meV_per_atom": 58}, "notes_on_the_results": {"notes": ["By their coarse meshes of k-points, the list's energies can be several meV off.", "Spins are opposed in all of the Cr3–V pairs at 2.53 Å and in all of the Cr2–V pairs at 2.54 Å. The spins form alternating (010) layers, 1.5 Å apart.", "This is the lowest state found from 41 collinear starts. The list's distances and energies, per V or Cr atom, are from rougher runs with fewer k-points, on one structure close to the final one. With the two compared states relaxed and with the full k-points, this state lies 178 meV per V or Cr atom below the state without moments."]}}